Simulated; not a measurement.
{"formula": "InMo4Se8", "space_group": "F-43m", "property": "band gap and magnetic moments under pressure", "method": {"name": "r²SCAN, from cells of slightly less and more volume with the shape and atoms relaxed, at 0 K", "program": "dft", "known_error": "In our tests of r²SCAN on nine mostly stiff crystals without moments, the gap's dE/d ln V was on average 1.0 eV from the measured one and its dE/dP 7 meV per GPa, though a soft crystal's error per GPa can be many times that, and those tests say nothing of a magnet's slopes."}, "notes": ["The remaining notes are on the crystal's structure and ground state.", "r²SCAN can choose the wrong magnetic order, or give one to a crystal that really has none."], "caution": "Some of these results are doubtful; see the notes after them.", "values": {"gap_slope_with_pressure_meV_per_GPa": -12.0, "gap_slope_with_log_volume_eV": 0.94, "least_direct_gap_slope_with_log_volume_eV": 0.84, "log_moment_slope_with_log_volume": 0.62, "hydrostatic_bulk_modulus_GPa": 78.5}, "structure": {"cell": {"a": 10.394}, "sites": [["In", "4a", 0, 0, 0], ["Mo", "16e", 0.4011, 0.4011, 0.4011], ["Se", "16e", 0.1411, 0.1411, 0.1411], ["Se", "16e", 0.6335, 0.6335, 0.6335]], "relaxed_in": "r²SCAN", "starting_structure": "a guess, made by putting other elements into another crystal's structure, and relaxing or resizing it with learned potentials"}, "ground_state": {"method": "r²SCAN", "program": "dft", "energy_above_hull_meV_per_atom": 36, "band_gap_eV": 0.36, "magnetic_order": "ferromagnetic", "kind_of_order_is_decided_in_this_method": false}, "notes_on_the_results": {"notes": ["With 1% less and more volume (steps of 0.01 in ln V), and the shape and atoms relaxed, in the same magnetic order, the pressure changes by +0.81 and −0.76 GPa, which is a bulk modulus of 78.5 GPa.", "The r²SCAN gap changes by −10 meV when squeezed and by +9 meV when stretched, so dE/d ln V is 0.94 eV and dE/dP is −12.0 meV per GPa.", "The least direct gap changes by −9 meV when squeezed and by +8 meV when stretched, so its dE/d ln V is 0.84 eV and its dE/dP is −10.7 meV per GPa.", "The integral of the spin density's size, which is 0.10 μB per atom, changes by −0.62% when squeezed and by +0.62% when stretched, so d ln m/d ln V is 0.62. The net moment doesn't change.", "Its elastic constants didn't settle whether the structure is mechanically stable, and these results are for it with its symmetry kept.", "A slope of under 1 eV in the volume is within the method's error, so even its sign is unsure.", "The remaining notes are on the crystal's structure and ground state.", "The magnetic order is undecided, since the lowest states are too close to rank with confidence.", "A distortion to a lower symmetry strains the crystal by up to 1.0% and shifts atoms by up to 0.05 Å, which is averaged out in the structure that is given.", "In r²SCAN, a gap as narrow as this crystal's is often half the real one, or less."]}, "run_times": {"this_property": ["r²SCAN relaxation in a fixed cell, 6 runs (13 atoms, 5×5×5 k-mesh, spin-polarised): from 22 s (1 step) to 2.3 min (7 steps) on 16 vCPUs (Intel Xeon), summing to 8.0 min.", "r²SCAN single point with band energies, 3 runs (13 atoms, 5×5×5 k-mesh, bands at 21 k-points, spin-polarised): 22 to 30 s each on 16 vCPUs (Intel Xeon), summing to 78 s.", "Together these used 2.5 vCPU-hours."]}}